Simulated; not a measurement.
{"material": "amorphous SiO₂/largely crystalline HfO₂ with an oxide layer of Zr, at 10.9×10¹⁴ cations/cm²", "family": "thinner and thicker dipole layers between amorphous silica and largely crystalline hafnia", "design": {"dopant": "Zr", "codopant": null, "share": 50, "cations": 12}, "added_cations_1e14_per_cm2": {"Zr": 10.88}, "method": "Learned potentials made this structure. NEP89 quenched the two films, and PET-MAD relaxed them, and then, with every mass set to 25 u, melted the middle of the stack at 5000 K, held it at 3200 K for 4.5 ps, cooled it to 1400 K in 9 ps and then to 100 K, and relaxed it. r²SCAN at 500 eV (PAW, Γ point, dipole correction) then relaxed it for up to 12 steps, towards 0.12 eV/Å. Atoms tagged 0 stayed where the potentials put them, and those tagged 2 moved as one body. The undoped stacks' and crystalline oxides' values were calculated beforehand in the DFT code, with the same PAW files. A threshold shift is the vacuum step of a blank, which is the same stack with a layer of HfO₂, less this stack's. The blank's layer has as many cations as this one. What HSE06 adds to the blank is taken from a blank with eight. No cell was tested for whether bonds still join the silica to the hafnia.", "check_against_measurements": "At this dose the method failed its check. With La, Al and Y, mean shifts from the blank were 0.37 V off, where predicting no shift gives 0.29, though the three came out in the measured order. From the stack with no layer, which wasn't the check's zero, they were 0.20 V off. The measured values were interpolated or scaled from other doses, and the other elements and quantities are unchecked at this one. No measured shift was compared for Zr.", "limits": "There is no silicon channel, gate metal or fixed charge, and the layer was put at the interface by hand. The potentials have no explicit long-range electrostatics. PET-MAD's energies favour large dipoles more than r²SCAN's do, so it probably exaggerates differences between layers. The slab's free faces can set its gap. The melt's height is fixed by an assumed volume for each oxide, which the added thickness mostly repeats.", "note": "This is one small glass. Its step scatters from glass to glass by 0.6 to 1.2 V, depending on the layer, so only the mean of many is a prediction. A state's shares are as the DFT code divides it among the atoms, and another division would give other shares.", "zero_of_the_shifts": "The blank only adds HfO₂ to HfO₂, which should shift nothing, yet its vacuum step lies 0.41 ± 0.05 V from that of the stack with no layer, for an unknown cause. So the zero of these shifts is unsure by about that much, and those from the blank were mostly more negative than the measured ones. This layer's mean shift is negative from the blank and positive from the stack with no layer, so the calculation doesn't show which way it moves a threshold.", "threshold_shift_of_all_cells_V": {"mean": -0.118, "standard_error": 0.066, "cells": 128, "mean_from_the_stack_with_no_layer": 0.292}, "r2SCAN": {"vacuum_step_hafnia_less_silica_eV": -0.847, "slab_gap_eV": 3.849, "highest_filled_state_shares": {"O": 0.95, "Si": 0.0, "Hf": 0.03, "Zr": 0.01}, "lowest_empty_state_shares": {"O": 0.36, "Si": 0.0, "Hf": 0.23, "Zr": 0.41}, "threshold_shift_V": 0.147, "largest_force_left_eV_per_angstrom": 0.1, "dopants": {"Zr": {"effective_coordination_number": 5.38, "oxygen_bond_angstrom": 2.093, "share_of_its_oxygens_on_Si": 0.3, "share_of_its_oxygens_on_Hf": 0.59}}, "Si_O_Si_bridges": 40, "oxygens_on_one_Si": 16, "O_O_bonds": 0}, "structure_from_the_learned_potentials": {"cell_angstrom": [10.5, 10.5, 31.0], "elements": "O O O O O O Si Si O Si Si O Si Si O O O Si O O O O O Si O Si O O O O O O Si O O Si Si Si O Si O O O O Si O O O Si O O Si Si Si O Si O O O Si O Si O O O Si O O O Si O O O Hf O Hf O O Hf O O O O O Hf Hf O O O O O O Hf O Hf O O O O Hf O O O O O O Hf Hf Hf Hf O O Hf O O O Hf Hf O O O Hf O O O Hf Hf Hf O Hf O O O Hf Hf O O Hf O O O O O Hf O Zr O O O O Zr Zr O Zr O Zr Zr O O O O O O Zr O O O O O O O Zr O Zr O Zr O O Zr Zr", "tags": "010010110101110000001111100001100101110110010101000011100010001111111111211221122212122212112112111122211112121122222122212122222121121112112111111111111111111111111111111111111111", "positions_angstrom": [[6.141, 8.973, 7.645], [1.718, 6.597, 15.217], [9.391, 1.949, 9.405], [10.166, 5.298, 6.599], [0.941, 7.628, 10.15], [6.963, 2.756, 8.757], [8.333, 3.224, 9.521], [0.155, 9.737, 13.376], [1.742, 6.793, 5.827], [4.304, 8.838, 10.867], [8.683, 5.002, 7.205], [3.426, 0.811, 12.925], [0.002, 3.304, 13.822], [2.559, 6.184, 18.817], [5.403, 3.307, 6.799], [3.148, 7.397, 8.003], [1.824, 9.548, 8.328], [3.17, 6.574, 6.599], [3.683, 3.306, 8.777], [4.172, 9.455, 9.394], [5.399, 9.594, 11.76], [9.757, 2.443, 12.691], [10.068, 6.155, 11.991], [3.61, 2.628, 10.291], [4.553, 7.236, 10.641], [0.199, 6.823, 6.349], [8.494, 9.266, 6.921], [4.538, 7.1, 5.87], [6.724, 8.22, 5.349], [2.809, 9.286, 11.438], [1.625, 3.513, 13.874], [7.877, 6.436, 6.983], [0.592, 8.653, 8.915], [2.527, 1.356, 10.441], [10.077, 9.801, 9.398], [9.029, 0.416, 9.844], [0.695, 7.301, 11.713], [7.217, 5.112, 11.515], [7.638, 0.006, 9.159], [9.234, 6.042, 13.4], [3.657, 3.603, 15.669], [3.407, 5.007, 6.85], [8.854, 4.558, 8.778], [2.013, 6.841, 12.567], [5.357, 8.448, 6.288], [7.702, 5.694, 12.936], [4.016, 9.436, 6.63], [5.054, 2.619, 13.779], [8.147, 7.855, 6.139], [7.968, 3.675, 6.519], [6.979, 1.038, 6.812], [7.304, 10.127, 7.632], [2.422, 0.349, 11.707], [5.508, 6.019, 10.172], [8.736, 0.403, 11.412], [4.506, 4.257, 7.766], [0.11, 7.644, 7.751], [5.345, 5.358, 8.679], [3.941, 5.73, 14.122], [3.329, 9.028, 8.078], [9.567, 7.525, 5.371], [6.842, 2.643, 7.147], [7.966, 3.747, 11.027], [1.048, 0.346, 12.559], [3.513, 8.334, 14.185], [8.769, 1.148, 12.839], [3.13, 3.693, 11.415], [0.245, 2.455, 21.367], [5.561, 4.899, 11.442], [2.785, 6.914, 14.029], [10.42, 8.596, 12.296], [1.333, 6.872, 17.961], [10.47, 3.653, 25.649], [1.643, 0.741, 21.178], [8.25, 8.674, 18.972], [10.469, 10.343, 24.123], [5.219, 9.225, 23.836], [6.901, 5.484, 21.976], [5.109, 6.327, 21.377], [5.218, 6.503, 23.637], [5.22, 3.974, 23.827], [6.967, 3.654, 25.646], [8.629, 5.16, 19.797], [8.719, 9.228, 23.83], [1.409, 0.329, 17.671], [6.969, 5.092, 24.117], [10.471, 6.459, 25.588], [10.467, 1.21, 25.6], [7.417, 2.802, 21.329], [1.718, 9.224, 23.832], [8.302, 8.264, 21.397], [3.465, 5.098, 21.956], [1.718, 7.751, 25.22], [8.352, 0.392, 19.813], [1.695, 4.078, 21.439], [8.72, 3.978, 23.834], [7.179, 9.114, 16.753], [5.497, 8.928, 18.834], [5.162, 3.357, 20.25], [3.64, 9.138, 20.334], [5.226, 1.252, 23.639], [8.719, 6.506, 23.634], [3.466, 8.899, 25.651], [7.047, 0.255, 22.032], [9.772, 4.702, 14.108], [7.557, 1.21, 16.481], [7.064, 7.296, 17.885], [1.719, 2.504, 25.225], [6.858, 9.435, 20.422], [5.218, 7.752, 25.223], [2.918, 0.217, 19.242], [0.103, 4.194, 17.218], [10.471, 5.09, 24.117], [3.469, 6.457, 25.592], [1.723, 6.501, 23.634], [10.467, 8.901, 25.647], [3.469, 10.338, 24.122], [5.107, 9.392, 16.841], [6.968, 6.46, 25.591], [6.969, 8.902, 25.649], [8.72, 1.258, 23.639], [8.627, 10.386, 17.668], [1.721, 3.971, 23.83], [2.799, 2.433, 20.865], [3.47, 3.651, 25.648], [3.47, 5.089, 24.118], [8.718, 7.756, 25.219], [5.22, 2.506, 25.221], [3.471, 1.209, 25.592], [8.93, 1.521, 21.463], [1.715, 1.251, 23.642], [2.986, 9.513, 16.749], [1.666, 8.996, 20.742], [6.969, 10.344, 24.124], [8.808, 6.279, 21.512], [10.286, 10.394, 21.975], [1.647, 5.033, 19.647], [8.719, 2.505, 25.226], [5.324, 0.651, 20.193], [10.464, 5.109, 22.028], [6.973, 1.211, 25.6], [10.254, 7.049, 20.192], [3.408, 10.413, 21.964], [10.211, 5.632, 18.611], [1.913, 1.164, 15.748], [5.657, 1.902, 21.67], [10.41, 9.316, 17.239], [7.123, 6.299, 10.363], [7.277, 1.451, 13.287], [5.016, 1.969, 10.828], [0.193, 7.614, 16.044], [5.729, 2.05, 15.86], [0.437, 0.28, 19.514], [4.993, 5.157, 16.499], [6.182, 6.32, 19.637], [8.74, 2.942, 16.603], [5.501, 0.996, 12.47], [2.286, 2.33, 17.971], [10.294, 2.567, 15.232], [10.031, 1.324, 17.359], [5.349, 7.24, 16.651], [6.841, 5.321, 17.451], [5.279, 8.32, 21.361], [6.81, 4.199, 19.26], [5.294, 3.336, 17.681], [6.987, 3.562, 15.613], [9.175, 6.754, 17.31], [9.42, 7.205, 14.501], [0.958, 9.196, 14.668], [4.988, 0.856, 17.487], [3.429, 7.065, 19.877], [2.948, 10.175, 14.757], [8.128, 3.003, 18.474], [4.115, 2.032, 18.921], [3.535, 5.403, 17.803], [1.686, 3.142, 16.218], [4.977, 0.108, 15.054], [9.358, 0.04, 13.876], [10.109, 9.024, 20.336], [3.611, 3.878, 13.349]]}, "structure_after_r2SCAN": {"cell_angstrom": [10.5, 10.5, 31.0], "elements": "O O O O O O Si Si O Si Si O Si Si O O O Si O O O O O Si O Si O O O O O O Si O O Si Si Si O Si O O O O Si O O O Si O O Si Si Si O Si O O O Si O Si O O O Si O O O Si O O O Hf O Hf O O Hf O O O O O Hf Hf O O O O O O Hf O Hf O O O O Hf O O O O O O Hf Hf Hf Hf O O Hf O O O Hf Hf O O O Hf O O O Hf Hf Hf O Hf O O O Hf Hf O O Hf O O O O O Hf O Zr O O O O Zr Zr O Zr O Zr Zr O O O O O O Zr O O O O O O O Zr O Zr O Zr O O Zr Zr", "tags": "010010110101110000001111100001100101110110010101000011100010001111111111211221122212122212112112111122211112121122222122212122222121121112112111111111111111111111111111111111111111", "positions_angstrom": [[6.141, 8.973, 7.645], [1.872, 6.646, 15.161], [9.391, 1.949, 9.405], [10.166, 5.298, 6.599], [1.01, 7.649, 10.127], [6.963, 2.756, 8.757], [8.334, 3.224, 9.521], [0.249, 9.77, 13.395], [1.742, 6.793, 5.827], [4.345, 8.857, 10.868], [8.683, 5.002, 7.205], [3.538, 0.899, 12.861], [0.158, 3.328, 13.678], [2.642, 6.269, 18.738], [5.403, 3.307, 6.799], [3.148, 7.397, 8.003], [1.824, 9.548, 8.328], [3.17, 6.574, 6.599], [3.683, 3.306, 8.777], [4.172, 9.455, 9.394], [5.467, 9.62, 11.72], [9.854, 2.436, 12.599], [10.119, 6.22, 11.924], [3.648, 2.636, 10.284], [4.587, 7.251, 10.642], [0.199, 6.823, 6.349], [8.494, 9.266, 6.921], [4.538, 7.1, 5.87], [6.724, 8.22, 5.349], [2.863, 9.329, 11.447], [1.766, 3.573, 13.695], [7.877, 6.436, 6.983], [0.592, 8.653, 8.915], [2.54, 1.386, 10.426], [10.077, 9.801, 9.398], [9.029, 0.416, 9.843], [0.773, 7.337, 11.69], [7.255, 5.131, 11.517], [7.638, 0.006, 9.159], [9.329, 6.063, 13.353], [3.698, 3.8, 15.498], [3.407, 5.007, 6.85], [8.854, 4.558, 8.778], [2.098, 6.846, 12.508], [5.357, 8.448, 6.288], [7.784, 5.723, 12.911], [4.016, 9.436, 6.63], [5.188, 2.726, 13.706], [8.147, 7.855, 6.139], [7.968, 3.675, 6.519], [6.979, 1.038, 6.812], [7.304, 10.127, 7.632], [2.498, 0.396, 11.699], [5.525, 6.025, 10.173], [8.731, 0.406, 11.41], [4.506, 4.257, 7.766], [0.11, 7.644, 7.751], [5.345, 5.358, 8.679], [4.105, 5.865, 14.027], [3.329, 9.028, 8.078], [9.567, 7.525, 5.371], [6.842, 2.643, 7.147], [7.97, 3.747, 11.027], [1.181, 0.391, 12.644], [3.581, 8.431, 14.049], [8.842, 1.173, 12.827], [3.184, 3.754, 11.344], [0.377, 2.551, 21.266], [5.585, 4.932, 11.481], [2.897, 6.99, 13.95], [10.554, 8.658, 12.28], [1.433, 6.929, 17.85], [10.611, 3.771, 25.508], [1.782, 0.854, 21.061], [8.362, 8.725, 18.836], [10.609, 10.461, 23.983], [5.36, 9.343, 23.695], [7.036, 5.611, 21.847], [5.251, 6.422, 21.249], [5.359, 6.621, 23.496], [5.36, 4.091, 23.686], [7.107, 3.772, 25.506], [8.687, 5.314, 19.662], [8.859, 9.346, 23.69], [1.561, 0.393, 17.57], [7.109, 5.21, 23.976], [10.612, 6.577, 25.448], [10.607, 1.328, 25.46], [7.543, 2.877, 21.201], [1.858, 9.341, 23.691], [8.46, 8.377, 21.259], [3.612, 5.186, 21.814], [1.858, 7.869, 25.08], [8.49, 0.469, 19.65], [1.832, 4.164, 21.337], [8.86, 4.096, 23.694], [7.342, 9.138, 16.577], [5.672, 9.004, 18.671], [5.322, 3.394, 20.027], [3.792, 9.251, 20.202], [5.367, 1.37, 23.499], [8.859, 6.624, 23.493], [3.606, 9.017, 25.51], [7.186, 0.353, 21.881], [9.904, 4.707, 13.984], [7.716, 1.242, 16.425], [7.162, 7.367, 17.742], [1.859, 2.622, 25.084], [7.005, 9.513, 20.28], [5.359, 7.87, 25.083], [3.074, 0.299, 19.086], [0.261, 4.26, 17.085], [10.611, 5.208, 23.977], [3.61, 6.575, 25.452], [1.864, 6.618, 23.494], [10.608, 9.018, 25.507], [3.609, 10.455, 23.982], [5.285, 9.486, 16.674], [7.108, 6.578, 25.451], [7.11, 9.019, 25.508], [8.86, 1.376, 23.499], [8.767, 10.407, 17.549], [1.861, 4.089, 23.69], [2.94, 2.533, 20.73], [3.61, 3.769, 25.507], [3.61, 5.207, 23.977], [8.858, 7.874, 25.078], [5.361, 2.624, 25.081], [3.612, 1.327, 25.451], [9.062, 1.611, 21.32], [1.855, 1.369, 23.502], [3.159, 9.592, 16.628], [1.808, 9.107, 20.597], [7.11, 10.462, 23.984], [8.946, 6.393, 21.381], [10.42, 10.488, 21.836], [1.738, 5.122, 19.552], [8.86, 2.623, 25.085], [5.449, 0.705, 20.04], [10.596, 5.207, 21.887], [7.114, 1.329, 25.459], [10.394, 7.134, 20.057], [3.558, 10.521, 21.828], [10.302, 5.658, 18.515], [2.064, 1.23, 15.658], [5.785, 1.97, 21.506], [10.586, 9.323, 17.265], [7.142, 6.287, 10.341], [7.366, 1.495, 13.323], [5.05, 1.967, 10.821], [0.334, 7.641, 16.016], [5.984, 2.144, 15.707], [0.587, 0.431, 19.407], [4.989, 5.316, 16.362], [6.269, 6.374, 19.476], [8.974, 2.95, 16.486], [5.599, 1.0, 12.476], [2.432, 2.416, 17.836], [10.494, 2.587, 15.09], [10.188, 1.329, 17.21], [5.398, 7.359, 16.531], [6.881, 5.423, 17.237], [5.43, 8.409, 21.209], [6.912, 4.304, 19.034], [5.426, 3.417, 17.428], [7.333, 3.55, 15.45], [9.292, 6.785, 17.214], [9.557, 7.211, 14.451], [1.043, 9.246, 14.693], [5.164, 0.937, 17.318], [3.526, 7.18, 19.753], [3.056, 10.262, 14.673], [8.344, 3.186, 18.344], [4.269, 2.095, 18.731], [3.629, 5.469, 17.75], [1.824, 3.226, 16.086], [5.135, 0.184, 14.866], [9.434, 0.061, 13.856], [10.28, 9.116, 20.185], [3.775, 4.002, 13.237]]}, "run_times": ["melt and quench of 2 cells with the learned potential PET-MAD, 64 runs (180 atoms): 3,702 to 5,894 s each on 4 vCPUs (AMD EPYC, Intel Xeon).", "r²SCAN relaxation, 128 runs (180 atoms): 91 to 1,520 s each on 16 vCPUs (AMD EPYC, Intel Xeon).", "HSE06 single point, 4 runs (180 atoms): 464 to 622 s each on 16 vCPUs (AMD EPYC)."]}